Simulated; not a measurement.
{"formula": "Cr5B3", "space_group": "I4/mcm", "property": "surface energy and work function", "of": {"face": "(1 1 0)", "terminations": ["half a plane of Cr, with Cr2B2 at 0.60 Å beneath it as cut", "half a plane of Cr, with B at 0.41 Å beneath it as cut"]}, "method": {"name": "r²SCAN on a slab", "program": "dft", "known_error": "In our r²SCAN tests, work functions were 0.2 eV too low on average and up to 0.7 (37 faces of 16 crystals), and five elements' mean surface energies within 21% of measurement; compounds' are untested."}, "notes": ["The slab has no spin, so any moment that Cr would take up at the face is left out.", "The surface stress is rough: in our test on one face of a metal, it went from 0.8 to 1.9 N/m with the mesh and the thickness.", "The cut leaves half of one plane on each side, and a face that ends in a whole plane can have very different values.", "The cut breaks 50.4 Cr–Cr (2.38 to 2.88 Å) and 39.8 Cr–B (2.15 to 2.25 Å) bonds per nm², for the two new faces together.", "The slab's two sides differ, so its energy and stress are their means, and any pair of numbers is in the order of the terminations.", "The slab is bare and stoichiometric. A learned potential (PET-OMat) chose its cut and starting positions, from which r²SCAN relaxed it, with its middle held. A reconstruction may have been missed, and no other thickness was tried.", "The remaining notes are on the crystal's structure and ground state.", "r²SCAN puts the magnetic metals Cr, Fe and Co too low in energy beside many of their compounds, so one that has been made can seem unstable, most of all where that element is among its competing phases."], "structure": {"cell": {"a": 5.41, "c": 9.862}, "sites": [["Cr", "4c", 0, 0, 0], ["Cr", "16l", 0.1714, 0.6714, 0.1459], ["B", "4a", 0, 0, 0.25], ["B", "8h", 0.382, 0.882, 0]], "relaxed_in": "r²SCAN", "starting_structure": "a calculated one from the Materials Project", "slab": {"atoms": 96, "thickness_A": 11.5, "surface_cell": {"a": 6.24, "b": 12.49, "gamma": 104.6}}}, "values": {"mean_surface_energy_J_per_m2": 3.94, "work_function_eV": [4.28, 4.44], "mean_tensile_surface_stress_averaged_over_directions_N_per_m": 3.3, "outer_atoms_move_out_from_slab_middle_A": [{"Cr": -0.23}, {"Cr": -0.4}]}, "measured": ["Measured on Cr5B3 (I4/mcm): work function 2.72 eV (thermionic emission).", "Measured on Cr5B3 (I4/mcm): work function 2.74 eV (298 K).", "Measured on Cr5B3 (I4/mcm): work function 2.72 eV (extrapolated to 0 K from linear high-temperature dependence)."], "ground_state": {"method": "r²SCAN", "program": "dft", "energy_above_hull_meV_per_atom": 39, "magnetic_order": "none"}, "notes_on_the_results": {"notes": ["Another cut of this face gives 3.88 J/m², as the mean of its two sides."]}, "run_times": {"this_property": ["The learned potential PET-OMat, first guess at the structure, which DFT may not use (16 atoms): 8 s on 4 vCPUs (Intel Xeon).", "The learned potential PET-OMat, screening and relaxations of candidate slabs, 4 runs (at most 112 atoms): from 46 s (1 face) to 1.9 min (13 faces) on 16 vCPUs, summing to 4.7 min.", "r²SCAN relaxation in a fixed cell, 6 runs (cell with vacuum): from 2.0 min (48 atoms, 49 k-points, 5 steps) to 32 min (96 atoms, 28 k-points, 7 steps) on 16 vCPUs (AMD EPYC), summing to 78 min.", "r²SCAN single point, 12 runs: from 19 s (16 atoms, 1,377 k-points) to 13 min (96 atoms, 45 k-points, cell with vacuum) on 16 vCPUs, summing to 43 min.", "Together these used 34 vCPU-hours.", "These runs were for 6 cuts of its faces together."]}}